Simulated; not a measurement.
{"formula": "Ca13Y6F43", "space_group": "R3", "property": "Bader charges", "method": {"name": "r²SCAN, with Bader's analysis of the density", "program": "our DFT code", "known_error": "In our tests on over 100 crystals, our DFT code's and VASP's mean charges of an element differed by 0.01 e in the median, and by about 0.3 e at most, in perchlorates, where our DFT code's match a calculation with all the electrons."}, "notes": ["Sites are numbered by element in the order of the structure's list, and are given only where an element's atoms differ by 0.05 e or more.", "A Bader charge is not an oxidation state: in a salt it's usually smaller, and in an alloy it also counts how the atoms share the space.", "Our own script averages the atoms' charges, and gives any maximum of the density on a bond between two like atoms of a non-metal or metalloid to those atoms.", "The remaining notes are on the crystal's structure and ground state.", "r²SCAN can choose the wrong magnetic order, or give one to a crystal that really has none."], "caution": "The crystal's structure or ground state is in some doubt; see the notes after the results.", "values": {"mean_charges_e": {"Ca": 1.71, "Y": 2.32, "F": -0.84}, "charges_of_unlike_sites_e": {"Y1": 2.24, "Y2": 2.4}, "mean_basin_volumes_Å3": {"Ca": 11.5, "Y": 12.2, "F": 13.2}, "electrons_outside_the_atoms_per_formula_unit": 0.04}, "structure": {"cell": {"a": 16.846, "c": 9.632}, "sites": [["Ca", "3a", 0, 0, 0], ["Ca", "9b", 0.0316, 0.7593, 0.3083], ["Ca", "9b", 0.0685, 0.5063, 0.6332], ["Ca", "9b", 0.093, 0.3931, 0.2991], ["Ca", "9b", 0.1728, 0.7688, 0.6323], ["Y", "9b", 0.0163, 0.8725, 0.6458], ["Y", "9b", 0.1431, 0.0161, 0.2882], ["F", "3a", 0, 0, 0.3826], ["F", "9b", 0.013, 0.9067, 0.1893], ["F", "9b", 0.0173, 0.8825, 0.8842], ["F", "9b", 0.0293, 0.7466, 0.5611], ["F", "9b", 0.0377, 0.7573, 0.0515], ["F", "9b", 0.0633, 0.5137, 0.3888], ["F", "9b", 0.0648, 0.5012, 0.8776], ["F", "9b", 0.085, 0.3814, 0.5439], ["F", "9b", 0.0853, 0.3869, 0.0384], ["F", "9b", 0.0869, 0.1921, 0.4554], ["F", "9b", 0.1299, 0.0153, 0.6994], ["F", "9b", 0.1518, 0.019, 0.0465], ["F", "9b", 0.1633, 0.7665, 0.3927], ["F", "9b", 0.1779, 0.7752, 0.8817], ["F", "9b", 0.1909, 0.1138, 0.4637]], "relaxed_in": "r²SCAN", "starting_structure": "a calculated one from the Materials Project"}, "ground_state": {"method": "r²SCAN", "program": "our DFT code", "energy_above_hull_meV_per_atom": 20, "magnetic_order": "ferromagnetic", "kind_of_order_is_decided_in_this_method": false}, "notes_on_the_results": {"notes": ["The density has maxima away from the nuclei, whose 0.04 electrons per formula unit belong to no atom.", "The remaining notes are on the crystal's structure and ground state.", "The magnetic order is undecided, since no order with opposed spins was tried.", "Where a spin is spread over several atoms, as here, the gap in r²SCAN was typically about half of HSE06's in our tests."]}, "run_times": {"this_property": ["Our DFT code, r²SCAN single point with Bader charges (62 atoms, 4×4×4 k-mesh, spin-polarised): 1.8 min on 16 vCPUs (AMD EPYC)."]}}